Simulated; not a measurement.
{"formula": "Mg5Pd10Si16", "space_group": "F-43m", "property": "plasma frequency and Fermi velocity", "method": {"name": "r²SCAN", "program": "The DFT code and BoltzTraP2 26.3.1", "known_error": "In our tests on 28 metals, its plasma frequencies missed the measured ones by 13% in the median and were mostly too high, most of all in the magnets Fe and FeSn, at 1.7 and 2.6 times the measured."}, "notes": ["BoltzTraP2 interpolated the bands from 120 irreducible k-points. The sums over the Fermi surface are at 300 K, without spin–orbit coupling. The plasma frequency is Drude's, unscreened. All electrons are taken to have one mean free path λ, which isn't calculated. Correlations that make electrons heavier are left out."], "caution": "Some of these results are doubtful; see the notes after them.", "structure": {"cell": {"a": 12.579}, "sites": [["Mg", "4a", 0, 0, 0], ["Mg", "16e", 0.3464, 0.3464, 0.3464], ["Pd", "16e", 0.1271, 0.1271, 0.1271], ["Pd", "24f", 0.2637, 0, 0], ["Si", "16e", 0.5717, 0.5717, 0.5717], ["Si", "48h", 0.1838, 0.1838, 0.955]], "relaxed_in": "r²SCAN", "starting_structure": "a measured one from the Crystallography Open Database"}, "values": {"plasma_frequency_eV": 1.24, "rms_fermi_velocity_1e5_m_per_s": 2.18, "resistivity_times_mean_free_path_1e-16_ohm_m2": 78.9}, "ground_state": {"method": "r²SCAN", "program": "dft", "energy_above_hull_meV_per_atom": 3, "magnetic_order": "none"}, "notes_on_the_results": {"notes": ["In this method it has few carriers, whose number rests on a slight overlap of the bands, so these figures are only rough."]}, "run_times": {"this_property": ["r²SCAN single point with band energies, 7 runs (31 atoms, 5×5×5 k-mesh): from 17 s (bands at 16 k-points) to 2.1 min (bands at 320 k-points) on 16 vCPUs (AMD EPYC), summing to 8.1 min.", "BoltzTraP2, band interpolation and Boltzmann transport, 4 runs (31 atoms, 5 bands): from 2 s (22 irreducible k-points) to 3 s (120 irreducible k-points) on 4 vCPUs (Intel Xeon), summing to 10 s.", "Together these used 2.2 vCPU-hours."]}}